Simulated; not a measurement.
{"formula": "La2Au4ZnAl3", "space_group": "P-4m2", "property": "Mössbauer parameters", "of": {"nucleus": "197Au"}, "method": {"name": "r²SCAN", "program": "dft", "known_error": "Those of linear gold(I) were 11 to 38% too small, and those of square-planar gold(III) up to 1.9 mm/s off, most of all where the measured one is near zero."}, "notes": ["Spin–orbit coupling is left out, which can move the gradients at and beside Au. In our tests it moved some heavy elements' by next to nothing, and Bi's in Bi₂Se₃ by over half.", "The line was fitted to shifts from −1.47 to +2.45 mm/s, so one outside that range may be further off."], "values": {"sites": {"Au1": {"isomer_shift_mm_per_s": null, "quadrupole_splitting_mm_per_s": -1.01, "Vzz_1e21_V_per_m2": -9.56, "asymmetry": 0, "Vzz_axis": "along c"}, "Au2": {"isomer_shift_mm_per_s": null, "quadrupole_splitting_mm_per_s": -1.08, "Vzz_1e21_V_per_m2": -10.2, "asymmetry": 0, "Vzz_axis": "along c"}, "Au3": {"isomer_shift_mm_per_s": null, "quadrupole_splitting_mm_per_s": -1.09, "Vzz_1e21_V_per_m2": -9.84, "asymmetry": 0.54, "Vzz_axis": "at right angles to c"}}}, "structure": {"cell": {"a": 4.471, "c": 10.401}, "sites": [["La", "2g", 0, 0.5, 0.2533], ["Au", "1a", 0, 0, 0], ["Au", "1b", 0.5, 0.5, 0], ["Au", "2g", 0, 0.5, 0.6302], ["Zn", "1c", 0.5, 0.5, 0.5], ["Al", "1d", 0, 0, 0.5], ["Al", "2g", 0, 0.5, 0.8724]], "relaxed_in": "r²SCAN", "starting_structure": "a calculated one from the Alexandria database"}, "ground_state": {"method": "r²SCAN", "program": "dft", "energy_above_hull_meV_per_atom": 7, "magnetic_order": "none"}, "notes_on_the_results": {"notes": ["The parameters are for atoms at rest. Velocities are for the γ ray of 77.3 keV. The splitting has the sign of eQVzz, for the ground level's tabulated quadrupole moment Q of +547 mb (Stone, IAEA, INDC(NDS)-0833, 2021). A site's number counts its element's sites in the structure's order.", "At Au1 the isomer shift comes out as +4.27 mm/s.", "At Au2 the isomer shift comes out as +4.29 mm/s.", "At Au3 the isomer shift comes out as +5.22 mm/s.", "By Löwdin's projections in the DFT code, Au1's d orbitals hold 9.59 electrons, and dxy + dx²−y² − (dxz + dyz)/2 − dz² is +0.01, with z along the axis of Vzz; Au2's d orbitals hold 9.59 electrons, and dxy + dx²−y² − (dxz + dyz)/2 − dz² is +0.02, with z along the axis of Vzz; Au3's d orbitals hold 9.58 electrons, and dxy + dx²−y² − (dxz + dyz)/2 − dz² is +0.03, with z along the axis of Vzz. These counts move charge from anions to cations, so they compare only between sites with like neighbours, and to about 0.03 electron. A positive imbalance makes Vzz more positive, but uneven p orbitals, which aren't counted, often outweigh it.", "The isomer shift is against a source in Pt, from the density at the nucleus by a straight line that is fitted to the measured shifts of 12 sites. It misses those by nearly a fifth of their range, so the shift isn't given as a value."]}, "run_times": {"this_property": ["r²SCAN single point with electric field gradients (10 atoms, 1,960 k-points): 4.5 min on 4 vCPUs (Intel Xeon).", "r²SCAN single point with electric field gradients on a coarser k-mesh as a check (10 atoms, 864 k-points): 2.0 min on 4 vCPUs (Intel Xeon).", "r²SCAN single point (10 atoms, 432 k-points): 39 s on 4 vCPUs (AMD EPYC).", "Together these used 29 vCPU-minutes."]}}